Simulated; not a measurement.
{"series": "Single impacts of Cl on bare amorphous InGaZnO₄, along the normal, aimed at point 1 of an evenly scattered sequence", "what_changes": "the impact's energy", "about": "These values are gathered from the members' own records, and the series may have further members that aren't given here. A pair of members is compared in the methods that have both. The methods disagree on it if two put it in opposite orders, each by more than any stated margin, and it's otherwise too close to tell if one is within that margin. Signs are counted likewise. A percentage is null where the mean size is within the margin. Agreement between methods doesn't show that they're right.", "quantities": [{"quantity": "the share of its energy that the projectile takes away, in %", "methods_and_checks": ["Each value is from one trajectory of a neutral atom into a slab at rest, by Born–Oppenheimer dynamics in VASP in the functional that is named. It hasn't been checked against measurements. The periodic cells are small, which can change what leaves and the damage. Such cells were tested against much larger ones with Ar, on a learned potential. Where either cell lost an atom off its top, both lost as many in about 70%. The counts of broken bonds differed by 28% of their mean. Bonds are judged by distance."], "members": [{"member": "5 eV", "note": "In r²SCAN: The Cl stays, and once relaxed lies 0.2 Å above the host's top, bonded to 2 Zn (2.29 to 2.38 Å). Nothing leaves within 387 fs. Once relaxed, the slab's remaining atoms are within 0.6 Å of their places, and no bond between them is broken or new. Its own record lists a doubt.", "r²SCAN": 0.0}, {"member": "25 eV", "note": "In r²SCAN: The Cl stays, and once relaxed lies 0.8 Å beneath the host's top, bonded to 2 Ga and 1 O (1.70 to 2.71 Å). Nothing leaves within 270 fs. Once relaxed, atoms of the slab that have moved by over 1 Å: 2 Ga, 1 Zn and 3 O (the deepest began 4.4 Å beneath the host's top). The furthest move is 1.96 Å. Bonds between its remaining atoms that are broken: 3 Ga–O, 2 Zn–O and 1 In–O. New ones: 4 Zn–O, 2 Ga–O and 1 In–O (2.00 to 2.35 Å).", "r²SCAN": 0.0}]}, {"quantity": "the projectile's greatest depth beneath the host's highest atom, in Å", "methods_and_checks": ["Each value is from one trajectory of a neutral atom into a slab at rest, by Born–Oppenheimer dynamics in VASP in the functional that is named. It hasn't been checked against measurements."], "members": [{"member": "5 eV", "note": "Its own record lists a doubt.", "r²SCAN": 0.68}, {"member": "25 eV", "r²SCAN": 1.64}]}, {"quantity": "the greatest kinetic energy of any of the slab's atoms, in eV", "methods_and_checks": ["Each value is from one trajectory of a neutral atom into a slab at rest, by Born–Oppenheimer dynamics in VASP in the functional that is named. It hasn't been checked against measurements."], "members": [{"member": "5 eV", "note": "Its own record lists a doubt.", "r²SCAN": 1.97}, {"member": "25 eV", "r²SCAN": 9.62}]}, {"quantity": "the potential energy at the step with the greatest force on the projectile, in eV", "methods_and_checks": ["Single points in VASP on structures from one r²SCAN trajectory for each member, counted from the slab at rest and the projectile far away. All the methods share those structures, and what an impact leaves is partly chance, so their agreement doesn't make a jump between members a trend. No such energy has been checked against a measurement."], "members": [{"member": "5 eV", "note": "Its own record lists a doubt.", "r²SCAN": 2.66, "r²SCAN+rVV10": 2.49, "PBEsol": 2.17, "RPBE": 3.31}, {"member": "25 eV", "r²SCAN": 12.25, "r²SCAN+rVV10": 12.03, "PBEsol": 11.13, "RPBE": 12.88}], "agreement": {"margin": 0.2, "all methods": {"on_each_member's_sign": {"agree": 2, "disagree": 0}, "on_each_pair's_order": {"agree": 1, "disagree": 0}}, "r²SCAN+rVV10 against r²SCAN": {"on_each_member's_sign": {"agree": 2, "disagree": 0}, "on_each_pair's_order": {"agree": 1, "disagree": 0}, "mean_difference": -0.195, "mean_absolute_difference_as_percent_of_the_mean_size": 2.6, "mean_absolute_difference_in_changes_between_members_as_percent_of_their_mean_size": 0.5}, "PBEsol against r²SCAN": {"on_each_member's_sign": {"agree": 2, "disagree": 0}, "on_each_pair's_order": {"agree": 1, "disagree": 0}, "mean_difference": -0.805, "mean_absolute_difference_as_percent_of_the_mean_size": 10.8, "mean_absolute_difference_in_changes_between_members_as_percent_of_their_mean_size": 6.6}, "RPBE against r²SCAN": {"on_each_member's_sign": {"agree": 2, "disagree": 0}, "on_each_pair's_order": {"agree": 1, "disagree": 0}, "mean_difference": 0.64, "mean_absolute_difference_as_percent_of_the_mean_size": 8.6, "mean_absolute_difference_in_changes_between_members_as_percent_of_their_mean_size": 0.2}}}, {"quantity": "the lasting energy of the relaxed slab and of all that left it, in eV", "methods_and_checks": ["Single points in VASP on structures from one r²SCAN trajectory for each member, counted from the slab at rest and the projectile far away. All the methods share those structures, and what an impact leaves is partly chance, so their agreement doesn't make a jump between members a trend. No such energy has been checked against a measurement. The periodic cells are small, which can change what leaves and the damage. Such cells were tested against much larger ones with Ar, on a learned potential. Where either cell lost an atom off its top, both lost as many in about 70%. The counts of broken bonds differed by 28% of their mean. Bonds are judged by distance."], "members": [{"member": "5 eV", "note": "Its own record lists a doubt.", "r²SCAN": -1.94, "r²SCAN+rVV10": -2.03, "PBEsol": -2.14, "RPBE": -1.8}, {"member": "25 eV", "r²SCAN": 2.72, "r²SCAN+rVV10": 2.53, "PBEsol": 1.73, "RPBE": 2.54}], "agreement": {"margin": 0.3, "all methods": {"on_each_member's_sign": {"agree": 2, "disagree": 0}, "on_each_pair's_order": {"agree": 1, "disagree": 0}}, "r²SCAN+rVV10 against r²SCAN": {"on_each_member's_sign": {"agree": 2, "disagree": 0}, "on_each_pair's_order": {"agree": 1, "disagree": 0}, "mean_difference": -0.14, "mean_absolute_difference_as_percent_of_the_mean_size": 6.0, "mean_absolute_difference_in_changes_between_members_as_percent_of_their_mean_size": 2.1}, "PBEsol against r²SCAN": {"on_each_member's_sign": {"agree": 2, "disagree": 0}, "on_each_pair's_order": {"agree": 1, "disagree": 0}, "mean_difference": -0.595, "mean_absolute_difference_as_percent_of_the_mean_size": 25.5, "mean_absolute_difference_in_changes_between_members_as_percent_of_their_mean_size": 17.0}, "RPBE against r²SCAN": {"on_each_member's_sign": {"agree": 2, "disagree": 0}, "on_each_pair's_order": {"agree": 1, "disagree": 0}, "mean_difference": -0.02, "mean_absolute_difference_as_percent_of_the_mean_size": 6.9, "mean_absolute_difference_in_changes_between_members_as_percent_of_their_mean_size": 6.9}}}]}